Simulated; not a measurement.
{"series": "Responses to fields and strains: AlN with 4 X on cation sites and 4 Ti on cation sites, in a cell of 48 formula units, as a film at -3% strain", "what_changes": "the element X", "about": "These values are gathered from the members' own records, and the series may have further members that aren't given here. A pair of members is compared in the methods that have both. The methods disagree on it if two put it in opposite orders, each by more than any stated margin, and it's otherwise too close to tell if one is within that margin. Signs are counted likewise. A percentage is null where the mean size is within the margin. Agreement between methods doesn't show that they're right.", "quantities": [{"quantity": "the wurtzite phase's static permittivity along c", "methods_and_checks": ["DFT, for one domain at 0 K, from structures that the learned potential PET-MAD proposed. Each functional has its own relaxations. Against measurements, the static permittivity of stress-free cells in r²SCAN+rVV10 had errors of −35 to +15% (9 values) in AlN and its alloys."], "members": [{"member": "Mg", "r²SCAN+rVV10": 10.03, "r²SCAN": 10.07, "PBEsol": 10.76, "LDA": 10.51}, {"member": "Ca", "r²SCAN+rVV10": 10.78, "r²SCAN": 10.85, "PBEsol": 11.57, "LDA": 11.29}, {"member": "Zn", "r²SCAN+rVV10": 10.41, "r²SCAN": 10.46, "PBEsol": 11.14, "LDA": 10.87}], "agreement": {"margin": 0.05, "all methods": {"on_each_member's_sign": {"agree": 3, "disagree": 0}, "on_each_pair's_order": {"agree": 3, "disagree": 0}}, "r²SCAN against r²SCAN+rVV10": {"on_each_member's_sign": {"agree": 3, "disagree": 0}, "on_each_pair's_order": {"agree": 3, "disagree": 0}, "mean_difference": 0.0533, "mean_absolute_difference_as_percent_of_the_mean_size": 0.5, "mean_absolute_difference_in_changes_between_members_as_percent_of_their_mean_size": 4.0}, "PBEsol against r²SCAN+rVV10": {"on_each_member's_sign": {"agree": 3, "disagree": 0}, "on_each_pair's_order": {"agree": 3, "disagree": 0}, "mean_difference": 0.75, "mean_absolute_difference_as_percent_of_the_mean_size": 7.2, "mean_absolute_difference_in_changes_between_members_as_percent_of_their_mean_size": 8.0}, "LDA against r²SCAN+rVV10": {"on_each_member's_sign": {"agree": 3, "disagree": 0}, "on_each_pair's_order": {"agree": 3, "disagree": 0}, "mean_difference": 0.483, "mean_absolute_difference_as_percent_of_the_mean_size": 4.6, "mean_absolute_difference_in_changes_between_members_as_percent_of_their_mean_size": 6.7}}}, {"quantity": "the wurtzite phase's e33, in C/m²", "methods_and_checks": ["DFT, for one domain at 0 K, from structures that the learned potential PET-MAD proposed. Each functional has its own relaxations. Against measurements, the constants e of stress-free cells in r²SCAN+rVV10 had errors of −13 to +24% (14 values) in AlN and its alloys."], "members": [{"member": "Mg", "r²SCAN+rVV10": 1.18, "r²SCAN": 1.13, "PBEsol": 1.24, "LDA": 1.32}, {"member": "Ca", "r²SCAN+rVV10": 1.04, "r²SCAN": 1.0, "PBEsol": 1.12, "LDA": 1.18}, {"member": "Zn", "r²SCAN+rVV10": 1.09, "r²SCAN": 1.04, "PBEsol": 1.15, "LDA": 1.22}], "agreement": {"margin": 0.015, "all methods": {"on_each_member's_sign": {"agree": 3, "disagree": 0}, "on_each_pair's_order": {"agree": 3, "disagree": 0}}, "r²SCAN against r²SCAN+rVV10": {"on_each_member's_sign": {"agree": 3, "disagree": 0}, "on_each_pair's_order": {"agree": 3, "disagree": 0}, "mean_difference": -0.0467, "mean_absolute_difference_as_percent_of_the_mean_size": 4.2, "mean_absolute_difference_in_changes_between_members_as_percent_of_their_mean_size": 7.1}, "PBEsol against r²SCAN+rVV10": {"on_each_member's_sign": {"agree": 3, "disagree": 0}, "on_each_pair's_order": {"agree": 3, "disagree": 0}, "mean_difference": 0.0667, "mean_absolute_difference_as_percent_of_the_mean_size": 6.0, "mean_absolute_difference_in_changes_between_members_as_percent_of_their_mean_size": 14.3}, "LDA against r²SCAN+rVV10": {"on_each_member's_sign": {"agree": 3, "disagree": 0}, "on_each_pair's_order": {"agree": 3, "disagree": 0}, "mean_difference": 0.137, "mean_absolute_difference_as_percent_of_the_mean_size": 12.4, "mean_absolute_difference_in_changes_between_members_as_percent_of_their_mean_size": 7.1}}}, {"quantity": "the wurtzite phase's d33 with its plane clamped, in pm/V", "methods_and_checks": ["DFT, for one domain at 0 K, from structures that the learned potential PET-MAD proposed. Each functional has its own relaxations. Against measurements, the constants d of stress-free cells in r²SCAN+rVV10 had errors of −22 to +28% (9 values) in AlN and its alloys."], "members": [{"member": "Mg", "r²SCAN+rVV10": 2.96, "r²SCAN": 2.84, "PBEsol": 3.36, "LDA": 3.41}, {"member": "Ca", "r²SCAN+rVV10": 2.8, "r²SCAN": 2.7, "PBEsol": 3.24, "LDA": 3.27}, {"member": "Zn", "r²SCAN+rVV10": 2.62, "r²SCAN": 2.51, "PBEsol": 2.95, "LDA": 2.98}], "agreement": {"margin": 0.05, "all methods": {"on_each_member's_sign": {"agree": 3, "disagree": 0}, "on_each_pair's_order": {"agree": 3, "disagree": 0}}, "r²SCAN against r²SCAN+rVV10": {"on_each_member's_sign": {"agree": 3, "disagree": 0}, "on_each_pair's_order": {"agree": 3, "disagree": 0}, "mean_difference": -0.11, "mean_absolute_difference_as_percent_of_the_mean_size": 3.9, "mean_absolute_difference_in_changes_between_members_as_percent_of_their_mean_size": 5.9}, "PBEsol against r²SCAN+rVV10": {"on_each_member's_sign": {"agree": 3, "disagree": 0}, "on_each_pair's_order": {"agree": 3, "disagree": 0}, "mean_difference": 0.39, "mean_absolute_difference_as_percent_of_the_mean_size": 14.0, "mean_absolute_difference_in_changes_between_members_as_percent_of_their_mean_size": 32.4}, "LDA against r²SCAN+rVV10": {"on_each_member's_sign": {"agree": 3, "disagree": 0}, "on_each_pair's_order": {"agree": 3, "disagree": 0}, "mean_difference": 0.427, "mean_absolute_difference_as_percent_of_the_mean_size": 15.3, "mean_absolute_difference_in_changes_between_members_as_percent_of_their_mean_size": 32.4}}}, {"quantity": "the wurtzite phase's thickness coupling kt², in %", "methods_and_checks": ["DFT, for one domain at 0 K, from structures that the learned potential PET-MAD proposed. Each functional has its own relaxations. Against measurements, the coupling of stress-free cells in r²SCAN+rVV10 had errors of −4 to +94% (7 values) in AlN and its alloys."], "members": [{"member": "Mg", "r²SCAN+rVV10": 3.8, "r²SCAN": 3.5, "PBEsol": 4.2, "LDA": 4.6}, {"member": "Ca", "r²SCAN+rVV10": 3.0, "r²SCAN": 2.7, "PBEsol": 3.4, "LDA": 3.7}, {"member": "Zn", "r²SCAN+rVV10": 3.0, "r²SCAN": 2.7, "PBEsol": 3.3, "LDA": 3.6}], "agreement": {"margin": 0.15, "all methods": {"on_each_member's_sign": {"agree": 3, "disagree": 0}, "on_each_pair's_order": {"agree": 2, "disagree": 0, "too_close_to_tell": 1}}, "r²SCAN against r²SCAN+rVV10": {"on_each_member's_sign": {"agree": 3, "disagree": 0}, "on_each_pair's_order": {"agree": 2, "disagree": 0, "too_close_to_tell": 1}, "mean_difference": -0.3, "mean_absolute_difference_as_percent_of_the_mean_size": 9.2, "mean_absolute_difference_in_changes_between_members_as_percent_of_their_mean_size": 0.0}, "PBEsol against r²SCAN+rVV10": {"on_each_member's_sign": {"agree": 3, "disagree": 0}, "on_each_pair's_order": {"agree": 2, "disagree": 0, "too_close_to_tell": 1}, "mean_difference": 0.367, "mean_absolute_difference_as_percent_of_the_mean_size": 11.2, "mean_absolute_difference_in_changes_between_members_as_percent_of_their_mean_size": 12.5}, "LDA against r²SCAN+rVV10": {"on_each_member's_sign": {"agree": 3, "disagree": 0}, "on_each_pair's_order": {"agree": 2, "disagree": 0, "too_close_to_tell": 1}, "mean_difference": 0.7, "mean_absolute_difference_as_percent_of_the_mean_size": 21.4, "mean_absolute_difference_in_changes_between_members_as_percent_of_their_mean_size": 25.0}}}, {"quantity": "the wurtzite phase's C33, in GPa", "methods_and_checks": ["DFT, for one domain at 0 K, from structures that the learned potential PET-MAD proposed. Each functional has its own relaxations. Against measurements, the stiffness of stress-free cells in r²SCAN+rVV10 had errors of −16 to +14% (19 values) in AlN and its alloys."], "members": [{"member": "Mg", "r²SCAN+rVV10": 399.0, "r²SCAN": 397.0, "PBEsol": 369.0, "LDA": 386.0}, {"member": "Ca", "r²SCAN+rVV10": 372.0, "r²SCAN": 371.0, "PBEsol": 346.0, "LDA": 362.0}, {"member": "Zn", "r²SCAN+rVV10": 417.0, "r²SCAN": 415.0, "PBEsol": 389.0, "LDA": 408.0}], "agreement": {"margin": 1.5, "all methods": {"on_each_member's_sign": {"agree": 3, "disagree": 0}, "on_each_pair's_order": {"agree": 3, "disagree": 0}}, "r²SCAN against r²SCAN+rVV10": {"on_each_member's_sign": {"agree": 3, "disagree": 0}, "on_each_pair's_order": {"agree": 3, "disagree": 0}, "mean_difference": -1.67, "mean_absolute_difference_as_percent_of_the_mean_size": 0.4, "mean_absolute_difference_in_changes_between_members_as_percent_of_their_mean_size": 2.2}, "PBEsol against r²SCAN+rVV10": {"on_each_member's_sign": {"agree": 3, "disagree": 0}, "on_each_pair's_order": {"agree": 3, "disagree": 0}, "mean_difference": -28.0, "mean_absolute_difference_as_percent_of_the_mean_size": 7.1, "mean_absolute_difference_in_changes_between_members_as_percent_of_their_mean_size": 8.9}, "LDA against r²SCAN+rVV10": {"on_each_member's_sign": {"agree": 3, "disagree": 0}, "on_each_pair's_order": {"agree": 3, "disagree": 0}, "mean_difference": -10.7, "mean_absolute_difference_as_percent_of_the_mean_size": 2.7, "mean_absolute_difference_in_changes_between_members_as_percent_of_their_mean_size": 8.9}}}]}